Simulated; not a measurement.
{"molecule": "CBr2I", "what": "The cross section and rate for the ionisation of dibromoiodomethyl radical by electrons, with its polarisability, in the gas", "formula": "CBr2I", "about": "Each species is calculated as one molecule in vacuum, in its lowest form found. Molecules are chosen to fill series, and some have never been made.", "series": ["The ions of MBr2I, in the gas", "The ions of CIX2, in the gas", "The ions of CBr2X, in the gas", "The ions of CBrₙI, in the gas", "The ions of CBr₃₋ₙIₙ, in the gas", "The ions of CBr2Iₙ, in the gas"], "method": {"structure": "The lowest form found of the neutral, a doublet, from starts that the learned potential OrbMol-v2 proposed. It was relaxed in ωB97X-D3(BJ), in PySCF.", "cross_section": "The binary-encounter-Bethe (BEB) model of Kim and Rudd (Phys. Rev. A 50, 3954), a formula with no fitted constant, on the binding and kinetic energies of Hartree–Fock orbitals from PySCF 2.15.1. Those are in def2-TZVP. The level with the largest share (88%) of the orbital that ωB97X-D3(BJ)'s ion lacks is moved to ωB97M-V's vertical ionisation energy, as is any that lies above that, and the others keep Hartree–Fock's energies, which are often too deep. The rates depend strongly on those levels, so they're rougher than the peak. It's the total over all the ions that a collision gives, but leaves out excitation followed by autoionisation. Orbitals of like energies are listed together. Atoms beyond Ne have that basis uncontracted, and SBKJC core potentials, after Huo and Kim (Chem. Phys. Lett. 319, 576). Ionisation from those cores is left out.", "on_G₀W₀'s_levels": "The same sum, on ωB97X-D3(BJ)'s orbitals in that basis, with their binding energies from PySCF's G₀W₀ (density-fitted, by analytic continuation), and with no level moved. Each estimates a band of the photoelectron spectrum, without spin–orbit coupling, though beyond about 20 eV a real band often breaks up into satellites. Levels that DFT puts deeper than 40 eV only keep DFT's energies, and are marked so. A level's make-up is Löwdin's, in the free atoms' orbitals. Each spin has levels of its own, which only roughly stand for the ion's multiplets.", "dipole_and_polarisability": "ωB97M-V without its VV10 term, in PySCF, with all electrons in x2c-TZVPPall and diffuse functions. The polarisability is the electronic part alone, from the dipole in small static fields."}, "checks_against_measurements": ["On 13 measured peak cross sections of main-group molecules (etchants, CO2 and halides of Si, Ga, Ge and Sn), BEB on Hartree–Fock's levels is off by a mean of 1.54 Å² (20.6%), and it misses the limits that were set beforehand (20% in values, 50% in their differences, and 85% of those with the right sign). Its mean signed error is -9.8%, and its largest is 3.71 Å². Its differences between related molecules are 38% off, and 10 of the 11 that are clearly not zero have the right sign. On those 13, BEB on G₀W₀'s levels is off by 22.7%, and misses the limits too. On 7 more (alcohols, oxides of nitrogen and C2H2), which are too few to judge, the two are off by 12.5% and 20.6%, or 16.1% and 19.5% with a rough value for SiMe4.", "The rates, and the cross sections away from the peak, aren't checked.", "On 240 measured photoelectron bands up to 20 eV, of 50 small closed-shell molecules with no metal (matched in order), G₀W₀ is off by a mean of 0.24 eV (1.6%) and at most 1.0 eV, which passes the limit of 3% that was set beforehand. On 58 measured first bands of closed shells, many with heavy atoms, G₀W₀ is off by a mean of 0.15 eV (1.3%) and at most 0.5 eV, which passes the limit of 3% that was set beforehand. Radicals' aren't checked.", "On 16 measured polarisabilities (of hydrides, halides, three metallocenes and OsO4), ωB97M-V is off by a mean of 0.31 Å³ (3.6%), which passes the limit of 6% that was set beforehand, as do its trends. It had no case like this one, so this counts as unchecked."], "vertical_ionisation_energy_eV": {"ωB97M-V": 7.87, "PBE0-D3(BJ)": 7.88, "r²SCAN-D4": 7.8, "B2GP-PLYP-D3(BJ)": 7.75, "CCSD(T)": 7.82}, "Hartree–Fock_orbitals_[binding_eV,kinetic_eV,electrons]": [[9.3, 26.5, 1, "moved to the ionisation energy"], [10.4, 15.9, 2], [10.7, 14.3, 1], [11.2, 17.3, 1], [11.7, 19.2, 4], [11.9, 19.6, 1], [12.2, 18.5, 1], [13.3, 16.2, 1], [15.1, 19.4, 1], [15.5, 21.7, 2], [16.0, 24.0, 2], [19.8, 26.4, 1], [21.5, 26.3, 1], [25.8, 13.5, 1], [26.1, 15.5, 1], [28.9, 14.7, 2], [30.9, 17.2, 1], [31.8, 21.0, 1], [309.6, 436.3, 2]], "BEB_cross_section_Å²": {"8 eV": 0.0166, "10 eV": 0.286, "12 eV": 1.05, "15 eV": 3.37, "20 eV": 7.0, "30 eV": 11.3, "50 eV": 14.2, "70 eV": 14.4, "100 eV": 13.4, "200 eV": 10.0, "500 eV": 5.59, "1000 eV": 3.32}, "its_peak": {"eV": 62, "Å²": 14.4}, "BEB_rate_coefficient_for_Maxwellian_electrons_m³_per_s": {"kT = 2 eV": {"value": 6.4e-16, "with_the_methods'_highest_and_lowest_ionisation_energies": [6.4e-16, 6.6e-16]}, "kT = 3 eV": {"value": 4.5e-15, "with_the_methods'_highest_and_lowest_ionisation_energies": [4.5e-15, 4.6e-15]}, "kT = 5 eV": {"value": 2.6e-14, "with_the_methods'_highest_and_lowest_ionisation_energies": [2.6e-14, 2.6e-14]}, "kT = 10 eV": {"value": 1.2e-13, "with_the_methods'_highest_and_lowest_ionisation_energies": [1.2e-13, 1.2e-13]}}, "on_G₀W₀'s_levels": {"G₀W₀_levels_[binding_eV,kinetic_eV,electrons,make-up]": [[8.1, 30.1, 1, "40% C 2p, 33% Br 4p"], [10.0, 16.7, 2, "70% I 5p, 30% Br 4p"], [10.2, 14.9, 1, "79% I 5p, 20% Br 4p"], [10.6, 16.2, 1, "65% I 5p, 33% Br 4p"], [11.0, 19.0, 2, "87% Br 4p"], [11.2, 19.1, 3, "80% Br 4p"], [11.5, 18.6, 1, "95% Br 4p"], [12.8, 17.0, 1, "61% Br 4p, 27% C 2p"], [13.8, 21.4, 1, "51% C 2p, 39% Br 4p"], [14.2, 20.4, 1, "32% Br 4p, 29% C 2p"], [14.5, 21.2, 1, "31% C 2p, 30% Br 4p"], [14.8, 23.4, 2, "55% Br 4p, 30% C 2p"], [18.3, 28.0, 1, "29% Br 4p, 25% C 2s"], [19.0, 28.4, 1, "26% C 2s, 25% Br 4p"], [22.6, 14.1, 2, "62% I 5s"], [24.9, 15.0, 2, "81% Br 4s"], [26.8, 18.8, 2, "58% Br 4s, 28% C 2s"], [283.4, 435.8, 2, "100% C 1s", "DFT's"]], "BEB_cross_section_Å²": {"10 eV": 0.213, "12 eV": 1.38, "15 eV": 4.02, "20 eV": 8.02, "30 eV": 12.8, "50 eV": 15.7, "70 eV": 15.8, "100 eV": 14.6, "200 eV": 10.8, "500 eV": 6.03, "1000 eV": 3.57}, "its_peak": {"eV": 60, "Å²": 15.9}, "BEB_rate_coefficient_for_Maxwellian_electrons_m³_per_s": {"kT = 2 eV": 7.2e-16, "kT = 3 eV": 5.2e-15, "kT = 5 eV": 3e-14, "kT = 10 eV": 1.3e-13}, "agreement": "Its first level, at 8.14 eV, is 3% above ωB97M-V's vertical ionisation energy without its spin–orbit shift. Its peak is 10% above that on Hartree–Fock's levels, and its rate at kT = 3 eV is 16% above theirs."}, "in_ωB97M-V": {"dipole_moment_D": 0.34, "mean_polarisability_Å³": 13.6}, "atoms_in_ωB97X-D3(BJ)_Å": "C 0.000 0.000 0.000; Br 1.829 0.015 -0.292; Br -1.006 1.355 -0.762; I -0.733 -0.982 1.634", "run_times": ["ωB97X-D3(BJ) relaxations of a neutral species, with its vibrations, and its single points in four functionals and with spin–orbit coupling, and its ions at that structure, its Hartree–Fock orbitals and its dipole in small fields, in PySCF (4 atoms): 700 s on 4 vCPUs (AMD EPYC).", "ωB97X-D3(BJ) single points of a neutral and its cation, with the neutral's Hartree–Fock orbitals and G0W0 levels, in PySCF (4 atoms): 105 s on 4 vCPUs (Intel Xeon)."]}